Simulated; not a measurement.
{"formula": "Sr2Zn3GaGe4", "space_group": "P-4m2", "property": "plasma frequency and Fermi velocity", "method": {"name": "r²SCAN", "program": "The DFT code and BoltzTraP2 26.3.1", "known_error": "In our tests on 28 metals, its plasma frequencies missed the measured ones by 13% in the median and were mostly too high, most of all in the magnets Fe and FeSn, at 1.7 and 2.6 times the measured."}, "notes": ["BoltzTraP2 interpolated the bands from 11700 irreducible k-points. The sums over the Fermi surface are at 300 K, without spin–orbit coupling. The plasma frequency is Drude's, unscreened. All electrons are taken to have one mean free path λ, which isn't calculated. Correlations that make electrons heavier are left out."], "structure": {"cell": {"a": 4.443, "c": 10.444}, "sites": [["Sr", "2g", 0, 0.5, 0.2526], ["Zn", "1a", 0, 0, 0], ["Zn", "2g", 0, 0.5, 0.6289], ["Ga", "1b", 0.5, 0.5, 0], ["Ge", "1c", 0.5, 0.5, 0.5], ["Ge", "1d", 0, 0, 0.5], ["Ge", "2g", 0, 0.5, 0.867]], "relaxed_in": "r²SCAN", "starting_structure": "a calculated one from the Alexandria database"}, "values": {"plasma_frequency_eV": 4.55, "rms_fermi_velocity_1e5_m_per_s": 9.62, "resistivity_times_mean_free_path_1e-16_ohm_m2": 26.1, "lowest_plasma_frequency_eV": 0.93, "highest_plasma_frequency_eV": 5.54, "resistivity_times_mean_free_path_along_best_axis_1e-16_ohm_m2": 17.9, "resistivity_times_mean_free_path_along_worst_axis_1e-16_ohm_m2": 332}, "ground_state": {"method": "r²SCAN", "program": "dft", "energy_above_hull_meV_per_atom": 19, "magnetic_order": "none"}, "notes_on_the_results": {"notes": ["The plasma frequency is 5.54 eV in the ab plane and 0.93 along c, with a root mean square of 4.55. On their own k-mesh, these sums have 0.18 states per eV and atom at the Fermi level.", "The resistivity times λ is 17.9 × 10⁻¹⁶ Ω m² in the ab plane and 332 along c, with a harmonic mean of 26.1."]}, "run_times": {"this_property": ["r²SCAN single point with band energies (10 atoms, 256 k-points, bands at 50 k-points): 28 s on 4 vCPUs (AMD EPYC).", "r²SCAN single point with band energies, 17 runs (10 atoms, 256 k-points): from 13 s (bands at 105 k-points) to 95 s (bands at 2,340 k-points) on 16 vCPUs (AMD EPYC), summing to 14 min.", "BoltzTraP2, band interpolation and Boltzmann transport, 5 runs (10 atoms, 6 bands): from 6 s (50 irreducible k-points) to 24 s (1,650 irreducible k-points) on 4 vCPUs (AMD EPYC), summing to 55 s.", "BoltzTraP2, band interpolation and Boltzmann transport, 2 runs (10 atoms, 6 bands): 86 s (4,356 irreducible k-points) and 13 min (11,700 irreducible k-points) on 32 vCPUs.", "Together these used 11 vCPU-hours."]}}